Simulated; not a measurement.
{"formula": "ZnMnSe2", "space_group": "R3m", "property": "band gap and magnetic moments under pressure", "method": {"name": "r²SCAN, from cells of slightly less and more volume with the shape and atoms relaxed, at 0 K", "program": "dft", "known_error": "In our tests of r²SCAN on nine mostly stiff crystals without moments, the gap's dE/d ln V was on average 1.0 eV from the measured one and its dE/dP 7 meV per GPa, though a soft crystal's error per GPa can be many times that, and those tests say nothing of a magnet's slopes."}, "notes": ["The remaining notes are on the crystal's structure and ground state.", "r²SCAN can choose the wrong magnetic order, or give one to a crystal that really has none."], "caution": "The crystal's structure or ground state is in some doubt; see the notes after the results.", "values": {"gap_slope_with_pressure_meV_per_GPa": 48.7, "gap_slope_with_log_volume_eV": -2.82, "least_direct_gap_slope_with_log_volume_eV": -2.94, "log_moment_slope_with_log_volume": 0.17, "hydrostatic_bulk_modulus_GPa": 57.9}, "measured": ["Measured on Zn0.5Mn0.5Se (alloy): bulk modulus 55 GPa (ultrasonic)."], "structure": {"cell": {"a": 4.052, "c": 20.132}, "sites": [["Zn", "3a", 0, 0, 0], ["Mn", "3a", 0, 0, 0.4994], ["Se", "3a", 0, 0, 0.3732], ["Se", "3a", 0, 0, 0.8779]], "relaxed_in": "r²SCAN", "starting_structure": "a calculated one from the Materials Project"}, "ground_state": {"method": "r²SCAN", "program": "dft", "energy_above_hull_meV_per_atom": 14, "band_gap_eV": 1.73, "magnetic_order": "antiferromagnetic"}, "notes_on_the_results": {"notes": ["With 2% less and more volume (steps of 0.02 in ln V), and the shape and atoms relaxed, in the same magnetic order, the pressure changes by +1.21 and −1.11 GPa, which is a bulk modulus of 57.9 GPa. Each 1% of volume changes a by 0.36% and c by 0.28%.", "The r²SCAN gap changes by +57 meV when squeezed and by −56 meV when stretched, so dE/d ln V is −2.82 eV and dE/dP is 48.7 meV per GPa.", "The least direct gap changes by +59 meV when squeezed and by −59 meV when stretched, so its dE/d ln V is −2.94 eV and its dE/dP is 50.8 meV per GPa.", "The integral of the spin density's size, which is 1.19 μB per atom, changes by −0.34% when squeezed and by +0.33% when stretched, so d ln m/d ln V is 0.17.", "The remaining notes are on the crystal's structure and ground state.", "A non-collinear magnetic order, of which none was calculated, is likely to be lower.", "In its magnetic order, a distortion shifts atoms by up to 0.02 Å, which is averaged out in the structure that is given.", "Without a U, the gap in r²SCAN of a compound with moments on an open d shell can be several times too narrow."]}, "run_times": {"this_property": ["r²SCAN relaxation in a fixed cell, 7 runs (16 atoms, 120 k-points, spin-polarised): from 41 s to 85 s (both of those: 3 steps) on 16 vCPUs (Intel Xeon), summing to 7.3 min.", "r²SCAN single point with band energies, 3 runs (16 atoms, 120 k-points, spin-polarised): from 33 s (bands at 39 k-points) to 53 s (bands at 36 k-points) on 16 vCPUs (Intel Xeon), summing to 2.1 min.", "Together these used 2.5 vCPU-hours."]}}